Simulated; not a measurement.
{"formula": "Ba2(BO3)Br", "space_group": "P-3m1", "property": "electric field gradients and quadrupole couplings", "method": {"name": "r²SCAN", "program": "dft", "known_error": "In our tests on 74 crystals, 83 quadrupole couplings of various elements lay typically 10% from the measured ones, and within 25% four times in five, though small ones can be far off."}, "notes": ["The gradients are for atoms at rest. Vzz is the tensor's principal value of largest size. A coupling is the size of eQVzz/h, for the isotope's tabulated quadrupole moment Q (Stone, IAEA, INDC(NDS)-0833, 2021). A site's number counts its element's sites in the structure's order.", "The remaining notes are on the crystal's structure and ground state.", "The gap in r²SCAN is typically 20 to 30% too narrow, by our tests."], "caution": "Some of these results are doubtful; see the notes after them.", "values": {"sites": {"Ba1": {"Vzz_1e21_V_per_m2": 9.76, "asymmetry": 0.0, "isotope": "137Ba", "quadrupole_coupling_size_MHz": 55.7, "highest_NQR_line_MHz": 27.8}, "Ba2": {"Vzz_1e21_V_per_m2": -8.67, "asymmetry": 0.0, "isotope": "137Ba", "quadrupole_coupling_size_MHz": 49.5, "highest_NQR_line_MHz": 24.7}, "B": {"Vzz_1e21_V_per_m2": 2.68, "asymmetry": 0.0, "isotope": "11B", "quadrupole_coupling_size_MHz": 2.63, "highest_NQR_line_MHz": 1.31}, "O": {"Vzz_1e21_V_per_m2": -4.87, "asymmetry": 0.88, "isotope": "17O", "quadrupole_coupling_size_MHz": 3.02, "highest_NQR_line_MHz": 0.814}, "Br": {"Vzz_1e21_V_per_m2": 1.03, "asymmetry": 0.0, "Vzz_axis": "along c (towards a neighbouring Ba)", "isotope": "79Br", "quadrupole_coupling_size_MHz": 7.7, "highest_NQR_line_MHz": 3.85}}}, "structure": {"cell": {"a": 5.527, "c": 11.089}, "sites": [["Ba", "2d", "1/3", "2/3", 0.0733], ["Ba", "2d", "1/3", "2/3", 0.7019], ["B", "2c", 0, 0, 0.1322], ["O", "6i", 0.1449, 0.8551, 0.8681], ["Br", "2d", "1/3", "2/3", 0.3874]], "relaxed_in": "r²SCAN", "starting_structure": "a calculated one from the Open Quantum Materials Database"}, "ground_state": {"method": "r²SCAN", "program": "dft", "energy_above_hull_meV_per_atom": 0, "magnetic_order": "none"}, "notes_on_the_results": {"notes": ["By Löwdin's projections, Br's p orbital along the axis of Vzz holds 1.80 electrons, and the two across it 1.83 each on average. These counts move charge from anions to cations, so they compare only between sites with like neighbours, and to about 0.03 electron. In our tests an imbalance of under 0.2 electron followed the gradient poorly.", "Where the asymmetry is near 1, Vzz's sign and axis say little."]}, "run_times": {"this_property": ["r²SCAN single point with electric field gradients (14 atoms, 196 k-points): 10 s on 4 vCPUs (AMD EPYC).", "r²SCAN single point (14 atoms, 196 k-points): 13 s on 4 vCPUs (AMD EPYC).", "Together these used 92 vCPU-seconds."]}}